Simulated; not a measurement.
{"formula": "Cu2ZnSiTe4", "space_group": "I-42m", "property": "point defect", "of": {"defect": "Mn on Zn's site"}, "method": {"name": "DD-RSH-CAM supercell at one k-point, with the atoms relaxed from where r²SCAN+rVV10 left them after a search in PBEsol, and corrected for its size, with r²SCAN+rVV10's changes of energy in a larger supercell of 128 atoms", "program": "VASP 6.6.1, with our DFT code for the band gap and the permittivities, and pydefect 0.10.1 for the correction", "known_error": "Only four levels of V to Ni in semiconductors were checked, which were 0.5 eV from measured ones on average and up to 1.2; those tests had no larger supercell and no relaxation in the hybrid."}, "notes": ["Charges from +3 to −3 were calculated, in a supercell of 48 atoms whose images lie 11.1 Å apart. There, at one mean-value k-point, away from Γ, VASP relaxed 34 defect structures with PBEsol, and then, with r²SCAN+rVV10, the best at each charge that the defect held. A relaxation stops, often at its first step in the second functional, once it is predicted to gain under 4 meV more in the first or 8 meV in the second, and that gain is counted. One that runs out of steps may have up to 50 meV left. The size correction (after Kumagai and Oba) uses a static permittivity of 12.6 to 12.7 by axis.", "Where Mn has a partly filled d or f shell, its levels are less sure, since its starting structures and spins are r²SCAN's, and a hybrid too can misplace such a shell.", "Only the nearest neighbours are listed, so longer bonds may be left out.", "The remaining notes are on the crystal's structure and ground state.", "r²SCAN+rVV10 puts Cu's and Ag's filled d levels too high, so such a compound's gap is typically 0.6 to 1.1 eV too narrow, and can close.", "With spin–orbit coupling a gap in r²SCAN+rVV10 is usually too narrow, so it needn't be nearer the real one than the gap without."], "structure": {"cell": {"a": 5.947, "c": 11.842}, "sites": [["Cu", "4d", 0, 0.5, 0.25], ["Zn", "2a", 0, 0, 0], ["Si", "2b", 0, 0, 0.5], ["Te", "8i", 0.2422, 0.2422, 0.3703]], "relaxed_in": "r²SCAN+rVV10", "starting_structure": "a calculated one from the Materials Project"}, "values": {"host_band_gap_eV": 1.38, "stable_charges": [0], "transition_levels": []}, "ground_state": {"method": "r²SCAN+rVV10", "program": "our DFT code", "energy_above_hull_meV_per_atom": 11, "magnetic_order": "none"}, "notes_on_the_results": {"notes": ["VASP then relaxed the perfect cell and four of the defect's structures in DD-RSH-CAM, on the same lattice but without dispersion forces. The perfect cell's atoms moved by up to 0.05 Å, which gained 0.25 eV, and the defect's structures were given the same moves beforehand. The valence-band top is the perfect cell's highest level, moved by r²SCAN's step from its k-point to the true top. The gap of 1.38 eV is DD-RSH-CAM's by our DFT code on r²SCAN's structure, plus the 0.17 eV by which relaxing widened it at the cell's k-point. These values leave out spin–orbit coupling, which narrows the ground state's gap by 0.17 eV. DD-RSH-CAM's share of exact exchange falls from 100% at short range to 9% at long range, which is the inverse of the crystal's electronic permittivity, and is half way between at 0.4 Å. In our tests DD-RSH-CAM gives Cu₂O its measured gap, but makes those of CuCl, CuBr and CuI 0.5 to 0.8 eV too wide.", "With r²SCAN+rVV10, VASP also relaxed the states that are stable or nearly so in a larger supercell, of 128 atoms whose images lie 16.8 Å apart, and corrected them likewise. That changed their energies by +0.02 eV at 0 and −0.02 eV at −1. DD-RSH-CAM wasn't run in that cell, and its energies at those charges are given the same changes.", "The defect is neutral at every Fermi level, with no level found in the gap. No positive state was found to be stable in the gap. No negative state was found to be stable in the gap (though the crossing (0/−1) lies only 0.38 eV inside the conduction band).", "Counting from the valence-band top, the study from r²SCAN+rVV10's energies, in HSE06's gap of 1.0 eV, has no level in the gap.", "At a charge of 0, with five unpaired electrons and 98% of the atoms' spin on one Mn, it has 4 Te at 2.76 Å, where Zn had 4 Te at 2.67 Å.", "In DD-RSH-CAM some of the charge is in a band at a charge of +3 and −3, so those are left out.", "The defect's own relaxation in DD-RSH-CAM gained 0.01 eV at 0 and 0.05 eV at −1."]}, "run_times": {"this_property": ["Our DFT code, r²SCAN DFPT permittivity and Born charges with their ground state (8 atoms, 200 k-points, further k-points of its own for the field's response): 82 s on 4 vCPUs (AMD EPYC 9R45).", "Our DFT code, RPA@r²SCAN dielectric matrix at one q-point with its ground state (8 atoms, 4 k-points, 874 empty bands, 150 eV screening cutoff): 21 s on 16 vCPUs (AMD EPYC).", "Our DFT code, DD-RSH-CAM single point (8 atoms, 75 k-points): 45 s on 16 vCPUs (AMD EPYC).", "Our DFT code, DD-RSH-CAM's screened stand-in single point with band energies (8 atoms, 75 k-points, bands at 3 k-points): 79 s on 16 vCPUs (AMD EPYC).", "Our DFT code, r²SCAN single point, 2 runs (8 atoms): 11 s (200 k-points) and 14 s (75 k-points) on 4 vCPUs (Intel Xeon).", "Our DFT code, r²SCAN single point with band energies, 3 runs (8 atoms): from 9 s (5×5×5 k-mesh, bands at 4 k-points) to 24 s (147 k-points, bands at 70 k-points) on 4 vCPUs (Intel Xeon 6975P-C), summing to 44 s.", "Our DFT code, HSE06 single point with band energies (8 atoms, 75 k-points, bands at 3 k-points): 61 s on 16 vCPUs (AMD EPYC).", "Our DFT code, r²SCAN DFPT Γ-point phonons, permittivity and Born charges with their ground state (8 atoms, 200 k-points, further k-points of its own for the field's response): 5.5 min on 4 vCPUs (Intel Xeon Platinum 8488C).", "pydefect, finite-size charge corrections, 40 runs: 2 to 4 s each on 4 vCPUs, summing to 94 s.", "Its runs, timed or not, include those on the perfect crystal, and the semilocal search for the defect's structures."]}}